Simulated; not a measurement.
{"formula": "C5H9Cl5MoNO2", "space_group": "P2_1", "property": "surface energy and band edges", "of": {"face": "(1 0 0)", "termination": "H, with H at 0.34 Å, half a plane of H at 0.55 Å, 2 C at 0.94 Å, half a plane of H at 1.25 Å, OH at 1.58 Å and Cl at 1.89 Å beneath it as cut"}, "method": {"name": "r²SCAN+rVV10 on a slab, with HSE06 for the band edges that are marked so", "program": "dft", "known_error": "Magnets with a gap are untested, and on ten faces of other crystals ionisation energies were on average 0.8 eV too low in r²SCAN and 0.4 eV off in HSE06, and up to 1.7 and 1.1 too low."}, "notes": ["The slab was started in the crystal's magnetic order, and no other was tried at the face.", "The band edges are the crystal's own, and leave out the face's states in the gap.", "Layers, chains or molecules can stay where the learned potential left them, with forces under the limit, so the outer atoms' moves are unsure.", "The moments are sizes, for each element's outermost atoms, however deep those lie. Each is within a sphere whose radius is about 0.4 of its atom's shortest bond, so a change in that bond at the face changes the value by that alone.", "The cut isn't flat, but goes round some atoms.", "The cut breaks only hydrogen bonds, 2.7 H···Cl (2.42 Å) per nm², for the two new faces together.", "The slab's atoms weren't shaken in DFT, so any distortion that orders the orbitals at the face may have been missed. In our tests with a U on six faces whose ions have a choice of orbitals, shaking lowered two surface energies, by 12 and 23%.", "The slab is bare and stoichiometric. A learned potential (PET-OMat) chose its cut and starting positions, from which r²SCAN+rVV10 relaxed it, with its middle held. A reconstruction may have been missed.", "The remaining notes are on the crystal's structure and ground state.", "Without a U, the gap in r²SCAN+rVV10 of a compound with moments on an open d shell can be several times too narrow.", "r²SCAN+rVV10 can choose the wrong magnetic order, or give one to a crystal that really has none."], "caution": "The crystal's structure or ground state is in some doubt; see the notes after the results.", "structure": {"cell": {"a": 7.994, "b": 6.532, "c": 11.443, "beta": 96.25}, "sites": [["N", "2a", 0.1427, 0.0051, 0.2106], ["H", "2a", 0.0391, 0.8751, 0.6475], ["H", "2a", 0.049, 0.298, 0.1606], ["H", "2a", 0.0664, 0.6129, 0.6161], ["H", "2a", 0.0853, 0.8644, 0.1987], ["H", "2a", 0.1085, 0.6071, 0.8304], ["H", "2a", 0.2146, 0.0245, 0.142], ["H", "2a", 0.2176, 0.1918, 0.4831], ["H", "2a", 0.2667, 0.3353, 0.3604], ["H", "2a", 0.3849, 0.0113, 0.3103], ["Mo", "2a", 0.3825, 0.0802, 0.8563], ["C", "2a", 0.009, 0.1696, 0.2114], ["C", "2a", 0.01, 0.222, 0.3407], ["C", "2a", 0.1955, 0.2045, 0.3878], ["C", "2a", 0.2162, 0.8246, 0.3968], ["C", "2a", 0.2529, 0.011, 0.3262], ["O", "2a", 0.0949, 0.7187, 0.3805], ["O", "2a", 0.3223, 0.8577, 0.7979], ["Cl", "2a", 0.1294, 0.1899, 0.9296], ["Cl", "2a", 0.3239, 0.3108, 0.7009], ["Cl", "2a", 0.3311, 0.5714, 0.1784], ["Cl", "2a", 0.3705, 0.7875, 0.5178], ["Cl", "2a", 0.478, 1.0057, 0.0559]], "relaxed_in": "r²SCAN+rVV10", "starting_structure": "a measured one from the Crystallography Open Database", "slab": {"atoms": 138, "thickness_A": 23.8, "surface_cell": {"a": 6.53, "b": 11.44, "gamma": 90.0}}}, "values": {"surface_energy_J_per_m2": 0.17, "ionisation_energy_eV": 5.49, "electron_affinity_eV": 3.68, "ionisation_energy_hse06_eV": 6.34, "electron_affinity_hse06_eV": 3.34, "gap_at_face_eV": 1.63, "filled_surface_states_above_valence_top_eV": 0.17, "tensile_surface_stress_averaged_over_directions_N_per_m": 0.0, "outer_atoms_move_out_from_slab_middle_A": {"H": -0.14}, "moment_within_spheres_of_topmost_atoms_μB": {"Mo": 0.37}, "their_moment_within_spheres_in_the_crystal_μB": {"Mo": 0.37}}, "ground_state": {"method": "r²SCAN+rVV10", "program": "dft", "energy_above_hull_meV_per_atom": 144, "magnetic_order": "ferromagnetic", "kind_of_order_is_decided_in_this_method": false}, "notes_on_the_results": {"notes": ["The remaining notes are on the crystal's structure and ground state.", "The magnetic order is undecided, since the lowest states are too close to rank with confidence."]}, "run_times": {"this_property": ["The learned potential PET-OMat, first guess at the structure, which DFT may not use (46 atoms): 18 s on 4 vCPUs (Intel Xeon).", "The learned potential PET-OMat, screening and relaxations of candidate slabs, 6 runs: from 8 s (at most 96 atoms) to 9.9 min (at most 200 atoms, 6 faces) on 16 vCPUs, summing to 34 min.", "r²SCAN+rVV10 relaxation in a fixed cell, 4 runs (spin-polarised, cell with vacuum): from 30 s (46 atoms, 9 k-points, 10 steps) to 2.2 min (92 atoms, 9 k-points, 7 steps) on 16 vCPUs, summing to 6.2 min.", "r²SCAN+rVV10 single point, 13 runs (spin-polarised): from 12 s (46 atoms, 4 k-points, cell with vacuum) to 3.4 min (138 atoms, 8 k-points, cell with vacuum) on 16 vCPUs, summing to 14 min.", "r²SCAN+rVV10 single point with band energies, 3 runs (spin-polarised): from 9 s (46 atoms, 18 k-points, bands at 1 k-point) to 4.9 min (138 atoms, 8 k-points, bands at 14 k-points, cell with vacuum) on 16 vCPUs, summing to 6.0 min.", "HSE06 single point with band energies (46 atoms, 18 k-points, bands at 3 k-points, spin-polarised): 1.8 min on 32 vCPUs (Intel Xeon).", "HSE06 single point, 2 runs (4 k-points, spin-polarised, cell with vacuum): 91 s (92 atoms) and 93 s (46 atoms) on 16 vCPUs.", "Together these used 18 vCPU-hours.", "These runs were for 5 cuts of its faces together."]}}